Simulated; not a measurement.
{"formula": "Sc4GePTe2", "space_group": "P2/m", "property": "orbital make-up of the electronic states", "method": {"name": "r²SCAN, with Löwdin's projections of the states", "program": "our DFT code", "known_error": "In our tests on 61 crystals, our DFT code and VASP agreed within 0.05 eV on a centre and 1 point on a share nine times in ten, but another choice of orbitals often changes a share by 10 to 60% of itself, and typically moves a centre by 0.1 eV, or by 0.3 for an early metal's d and 0.7 for a metal's p."}, "notes": ["Our DFT code projects the states on free atoms' orbitals, made orthogonal by Löwdin's method, and our own script averages over energy, so counts and shares are approximate.", "A shell's centre is the mean energy of the middle 80% of its filled states, over all its element's atoms, and its marks are the means around their 10% and 90% points. Its count includes its share of the bonds, so a formally empty shell has one too.", "Energies are from the Fermi level, and states are counted down to −17 eV. A shell may have gaps between its marks, so its centre is a mean and needn't be a level. Weight in a distant band can pull a mark far out, and the centre too.", "Densities of states are of both spins, and are converged to about 5%, except beside narrow peaks and in dips. Those at the Fermi level are averaged over about 0.1 eV, so beside a steep edge they take in its tail.", "The rest of the states lies in shells that aren't named, such as most elements' outer s, or in no orbital, as between the atoms. Most metals' empty p shells aren't projected on, so their neighbours' counts and shares take in part of that weight.", "The d shell of Sc is wide enough to take in part of the neighbours' states, so its weight in the filled states and at the Fermi level can be too high.", "These states are calculated without spin–orbit coupling, which would split Te 5p."], "structure": {"cell": {"a": 6.861, "b": 3.961, "c": 7.041, "beta": 108.94}, "sites": [["Sc", "2m", 0.2653, 0, 0.7896], ["Sc", "2n", 0.2402, 0.5, 0.2143], ["Ge", "1a", 0, 0, 0], ["P", "1e", 0.5, 0.5, 0], ["Te", "1f", 0, 0.5, 0.5], ["Te", "1g", 0.5, 0, 0.5]], "relaxed_in": "r²SCAN", "starting_structure": "a calculated one from the Alexandria database"}, "values": {"filled_shells": {"Sc 3d": {"electrons_per_atom": 1.8, "centre_eV": -2.72, "lower_mark_eV": null, "upper_mark_eV": -0.6}, "Ge 4s": {"electrons_per_atom": 1.4, "centre_eV": -8.61, "lower_mark_eV": -8.9, "upper_mark_eV": -7.2}, "Ge 4p": {"electrons_per_atom": 3.4, "centre_eV": -2.11, "lower_mark_eV": -4.3, "upper_mark_eV": -1.2}, "P 3p": {"electrons_per_atom": 4.1, "centre_eV": -3.39, "lower_mark_eV": -4.8, "upper_mark_eV": -2.3}, "Te 5s": {"electrons_per_atom": 1.7, "centre_eV": -12.23, "lower_mark_eV": -12.8, "upper_mark_eV": -11.0}, "Te 5p": {"electrons_per_atom": 4.7, "centre_eV": -3.84, "lower_mark_eV": -5.3, "upper_mark_eV": -2.2}}, "states_at_the_fermi_level_per_eV_per_atom": 0.33, "mean_states_per_eV_per_atom_in_ranges_from_the_fermi_level": {"−1.5 to 0 eV": 0.24, "−0.3 to 0 eV": 0.26, "0 to 0.3 eV": 0.42, "0 to 1.5 eV": 0.71}, "shares_at_the_fermi_level_percent": {"Sc 3d": 85, "Te 5p": 5, "Ge 4p": 3, "P 3p": 1, "the rest": 6}, "states_at_the_fermi_level_per_eV_per_atom_of_its_element": {"Sc 3d": 0.57, "Ge 4s": 0.002, "Ge 4p": 0.067, "P 3p": 0.036, "Te 5s": 0.002, "Te 5p": 0.06}}, "ground_state": {"method": "r²SCAN", "program": "our DFT code", "energy_above_hull_meV_per_atom": 25, "magnetic_order": "none"}, "notes_on_the_results": {"notes": ["Part of Sc 3d lies far down, among the s bands, which pull its lower mark down to −7.1 eV, so that isn't given as a value.", "Within 1.5 eV of the Fermi level the density of states, per eV and atom and averaged over about 0.1 eV, is highest (1.45) at the upper end of that range. Within 1.5 eV of the Fermi level it is lowest (0.094) at −0.65 eV."]}, "run_times": {"this_property": ["Our DFT code, r²SCAN single point with density of states (8 atoms, 324 k-points, 1,700-point k-mesh for the density of states): 36 s on 16 vCPUs (AMD EPYC)."]}}